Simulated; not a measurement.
{"formula": "YMg2AgAu4", "space_group": "R-3m", "property": "orbital make-up of the electronic states", "method": {"name": "r²SCAN, with Löwdin's projections of the states", "program": "our DFT code", "known_error": "In our tests on 61 crystals, our DFT code and VASP agreed within 0.05 eV on a centre and 1 point on a share nine times in ten, but another choice of orbitals often changes a share by 10 to 60% of itself, and typically moves a centre by 0.1 eV, or by 0.3 for an early metal's d and 0.7 for a metal's p."}, "notes": ["Our DFT code projects the states on free atoms' orbitals, made orthogonal by Löwdin's method, and our own script averages over energy, so counts and shares are approximate.", "A shell's centre is the mean energy of the middle 80% of its filled states, over all its element's atoms, and its marks are the means around their 10% and 90% points. Its count includes its share of the bonds, so a formally empty shell has one too.", "Energies are from the Fermi level, and states are counted down to −12 eV, or −17 for Y 4d. A shell may have gaps between its marks, so its centre is a mean and needn't be a level. Weight in a distant band can pull a mark far out, and the centre too.", "Densities of states are of both spins, and are converged to about 5%, except beside narrow peaks and in dips. Those at the Fermi level are averaged over about 0.1 eV, so beside a steep edge they take in its tail.", "The d shell of Y is wide enough to take in part of the neighbours' states, so its weight in the filled states and at the Fermi level can be too high.", "These states are calculated without spin–orbit coupling, which would split Au 5d."], "caution": "Some of these results are doubtful; see the notes after them.", "values": {"filled_shells": {"Y 4d": {"electrons_per_atom": 2.2, "centre_eV": -2.74, "lower_mark_eV": -5.9, "upper_mark_eV": -0.3}, "Ag 4d": {"electrons_per_atom": 9.9, "centre_eV": -4.8, "lower_mark_eV": -6.3, "upper_mark_eV": -3.4}, "Au 5d": {"electrons_per_atom": 9.7, "centre_eV": -4.86, "lower_mark_eV": -6.0, "upper_mark_eV": -3.6}}, "states_at_the_fermi_level_per_eV_per_atom": 0.37, "mean_states_per_eV_per_atom_in_ranges_from_the_fermi_level": {"−1.5 to 0 eV": 0.31, "−0.3 to 0 eV": 0.37, "0 to 0.3 eV": 0.41, "0 to 1.5 eV": 0.38}, "shares_at_the_fermi_level_percent": {"Y 4d": 28, "Au 5d": 8, "Ag 4d": 1, "the rest": 63}, "states_at_the_fermi_level_per_eV_per_atom_of_its_element": {"Y 4d": 0.82, "Ag 4d": 0.043, "Au 5d": 0.059}}, "structure": {"cell": {"a": 4.622, "c": 25.234}, "sites": [["Y", "3a", 0, 0, 0], ["Mg", "6c", 0, 0, 0.2382], ["Ag", "3b", 0, 0, 0.5], ["Au", "6c", 0, 0, 0.1212], ["Au", "6c", 0, 0, 0.3896]], "relaxed_in": "r²SCAN", "starting_structure": "a calculated one from the Alexandria database"}, "ground_state": {"method": "r²SCAN", "program": "our DFT code", "energy_above_hull_meV_per_atom": 93, "magnetic_order": "none"}, "notes_on_the_results": {"notes": ["Within 1.5 eV of the Fermi level the density of states, per eV and atom and averaged over about 0.1 eV, is highest (0.42) at +0.30 eV. Within 1.5 eV of the Fermi level it is lowest (0.26) at −1.35 eV.", "The rest of the states lies in shells that aren't named, such as most elements' outer s, or in no orbital, as between the atoms. At the Fermi level it is so large that the named shells are a poor description. Most metals' empty p shells aren't projected on, so their neighbours' counts and shares take in part of that weight."]}, "run_times": {"this_property": ["Our DFT code, r²SCAN single point with density of states (8 atoms, 9×9×9 k-mesh, 17×17×17 k-mesh for the density of states): 52 s on 16 vCPUs (Intel Xeon)."]}}